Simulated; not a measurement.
{"formula": "BiInS2", "space_group": "P3m1", "property": "band gap", "method": {"name": "HSE06, without phonons or spin–orbit coupling, but for the values that name the coupling", "program": "dft", "known_error": "In our tests HSE06 closed several narrow gaps, of up to 0.3 eV, and an optical one of 0.75 eV. A zero can also be false where the real crystal has a lower symmetry."}, "notes": ["The calculation keeps the crystal's symmetry, so it could miss a gap that needs orbitals or charges to order, or atoms to pair."], "structure": {"cell": {"a": 3.711, "c": 8.286}, "sites": [["Bi", "1a", 0, 0, 0], ["In", "1b", "1/3", "2/3", 0.4964], ["S", "1a", 0, 0, 0.3101], ["S", "1c", "2/3", "1/3", 0.6662]], "relaxed_in": "r²SCAN+rVV10", "starting_structure": "a calculated one from the Alexandria database"}, "values": {"band_gap_eV": 0.0, "band_gap_with_spin_orbit_eV": 0.0}, "ground_state": {"method": "r²SCAN+rVV10", "program": "dft", "energy_above_hull_meV_per_atom": 58, "band_gap_eV": 0.0, "band_gap_with_spin_orbit_eV": 0.0, "magnetic_order": "none"}, "notes_on_the_results": {"notes": ["When HSE06 is made self-consistent with spin–orbit coupling, there is still no gap.", "The remaining notes are on the crystal's structure and ground state.", "Another structure of this formula, one from Alexandria in space group P2_1/m, lies 28 meV per atom below the crystal."]}, "run_times": {"this_property": ["HSE06 single point with band energies (4 atoms, 243 k-points, bands at 3 k-points): 23 s on 16 vCPUs (AMD EPYC).", "r²SCAN+SOC single point with band energies (4 atoms, 300 k-points, with a search for the band edges over many further k-points): 7 s on 16 vCPUs (AMD EPYC).", "HSE06+SOC single point with band energies (4 atoms, 243 k-points, bands at 4 k-points): 3.3 min on 16 vCPUs (AMD EPYC).", "r²SCAN single point, 2 runs (4 atoms): 5 s (108 k-points) and 19 s (2,592 k-points) on 4 vCPUs (AMD EPYC).", "r²SCAN single point with band energies (4 atoms, 540 k-points, bands at 240 k-points): 11 s on 4 vCPUs (AMD EPYC).", "Together these used 63 vCPU-minutes."]}}